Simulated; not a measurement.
{"formula": "CrTe2", "space_group": "P-3m1", "property": "sound speeds, the Debye temperature, and rough estimates of the thermal conductivity", "method": {"name": "Christoffel's equation for sound, starting from the crystal as relaxed in revPBE+D3", "program": "dft", "run_in": "revPBE+D3", "by_quantity": ["Debye temperature, longitudinal speed of sound, transverse speed of sound: revPBE+D3, from the elastic constants"], "in_general": "The elastic constants, from strained cells in the ground state's own method, give the speeds and the Debye temperature. Cahill's model gives the conductivity of a glass, and Slack's formula a rough one for the crystal, with no scattering calculated and the anharmonicity guessed from Poisson's ratio. In our test on 51 measured crystals, with r²SCAN's elastic constants, Slack's was typically off by a factor of 2.6, either way. The ground state's own program gives the stresses. Our own scripts fit the elastic constants to them, and apply the published formulas.", "caveats": ["The ground state's runs didn't search the filling of the open d or f shell, so a state of lower energy, perhaps with a gap, may have been missed."]}, "caution": "Some of these results are doubtful; see the notes after them.", "values": {"longitudinal_sound_speed_of_a_polycrystal_in_km/s": 3.55, "shear_sound_speed_of_a_polycrystal_in_km/s": 1.97, "Debye_mean_of_the_sound_speeds_in_km/s": 2.15, "highest_sound_speed_in_any_direction_in_km/s": 4.06, "lowest_sound_speed_in_any_direction_in_km/s": 1.53, "acoustic_impedance_of_a_polycrystal_in_MRayl": 26.0, "Debye_temperature_from_the_elastic_constants_in_K": 224, "least_lattice_thermal_conductivity_at_300_K_by_Cahill's_model_in_W/(m_K)": 0.49, "lattice_thermal_conductivity_at_300_K_by_Slack's_formula_in_W/(m_K)": null}, "structure": {"cell": {"a": 3.708, "c": 5.837}, "sites": [["Cr", "1a", 0, 0, 0], ["Te", "2d", "1/3", "2/3", 0.268]], "relaxed_in": "revPBE+D3", "starting_structure": "a calculated one from the Materials Project"}, "notes_on_the_results": {"notes": ["Sound, from the elastic constants by the DFT code's revPBE+D3: in a polycrystal 3.55 km/s lengthwise and 1.97 in shear, from a bulk modulus of 54.3 GPa, a shear modulus of 28.6 GPa and a density of 7.34 g/cm³. Its acoustic impedance is 26.0 MRayl.", "The three waves' speeds in km/s are 3.65, 2.62 and 1.53 along a; 3.35, 2.16 and 2.16 along c. Over all directions they range from 1.53 to 4.06.", "Debye temperature: 224 K, from a mean speed of 2.15 km/s, which is over the single crystal's directions and weights the slowest waves most.", "Cahill's model gives 0.49 W/(m K) at 300 K for the conductivity that its lattice would have as a glass, which is roughly the least that it could have.", "In revPBE+D3 it is a metal, whose electrons carry and scatter heat, so Slack's estimate is left out."], "on_the_method": {"caveats": ["D3's coefficients change steeply with this crystal's size, which may have given it a false cell, energy, modulus or magnetic order."]}}, "run_times": {"this_calculation": ["revPBE+D3 relaxation in a fixed cell for the elastic constants, 5 runs (3 atoms, 5,200 k-points, spin-polarised): from 27 s (3 steps) to 3.1 min (5 steps) on 16 vCPUs, summing to 8.6 min."]}}